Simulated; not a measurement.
{"formula": "Gd2PtAl6Si4", "space_group": "R-3m", "property": "Mössbauer parameters", "of": {"nucleus": "155Gd"}, "method": {"name": "r²SCAN", "program": "dft", "known_error": "In our tests its isomer shifts missed 17 measured ones by 0.02 mm/s on average, of a range of 0.7."}, "notes": ["The parameters are for atoms at rest. Velocities are for the γ ray of 86.5 keV. The coupling is eQVzz, for the ground level's tabulated quadrupole moment Q of +1270 mb (Stone, IAEA, INDC(NDS)-0833, 2021).", "The isomer shift is against a source in SmPd₃, from the density at the nucleus by a straight line that is fitted to the measured shifts of 17 sites. Thirteen of those sites are in closely related silicides, and none is in an oxide. In our tests on three metals, Vzz was 0.4 to 1.6 times the measured one.", "Spin–orbit coupling is left out, which can move the gradients at and beside Gd and Pt. In our tests it moved some heavy elements' by next to nothing, and Bi's in Bi₂Se₃ by over half.", "The gradients are those of the magnetic state, whose order, uneven filling of the orbitals or slight distortion can give a site a gradient or an asymmetry that the structure's symmetry forbids.", "The remaining notes are on the crystal's structure and ground state.", "r²SCAN can choose the wrong magnetic order in a metal."], "caution": "The crystal's structure or ground state is in some doubt; see the notes after the results.", "structure": {"cell": {"a": 4.154, "c": 51.229}, "sites": [["Gd", "6c", 0, 0, 0.4334], ["Pt", "3a", 0, 0, 0], ["Al", "6c", 0, 0, 0.0493], ["Al", "6c", 0, 0, 0.1848], ["Al", "6c", 0, 0, 0.3183], ["Si", "6c", 0, 0, 0.1353], ["Si", "6c", 0, 0, 0.2668]], "relaxed_in": "r²SCAN", "starting_structure": "a measured one from the Crystallography Open Database"}, "values": {"sites": {"Gd": {"isomer_shift_mm_per_s": 0.55, "quadrupole_coupling_mm_per_s": 0.42, "Vzz_1e21_V_per_m2": 0.95, "asymmetry": 0, "Vzz_axis": "along c"}}}, "ground_state": {"method": "r²SCAN", "program": "dft", "energy_above_hull_meV_per_atom": 0, "magnetic_order": "ferromagnetic", "kind_of_order_is_decided_in_this_method": false}, "notes_on_the_results": {"notes": ["No hyperfine field is given, since in our tests at Eu and Gd its contact part was 3 to 8 times the whole measured field.", "The remaining notes are on the crystal's structure and ground state.", "The magnetic order is undecided, since the lowest states are too close to rank with confidence.", "A further run with spin–orbit coupling ended with markedly other moments than the ground state's, which may or may not be the coupling's doing."]}, "run_times": {"this_property": ["r²SCAN single point with electric field gradients, 2 runs (13 atoms, spin-polarised): 31 s (675 k-points) and 47 s (361 k-points) on 16 vCPUs (AMD EPYC)."]}}